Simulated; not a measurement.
{"formula": "SrGeOS", "space_group": "Pbcm", "property": "large polarons", "method": {"name": "r²SCAN, by Fröhlich's model and Feynman's solution of it, from the band masses, the Born charges and the vibrations at Γ", "program": "dft", "known_error": "In our tests on six simple semiconductors and halides, the electrons' coupling lay within 20% of the value that follows from measurements in five (listed by Devreese, arXiv:cond-mat/0004497) and was half of it in CuCl (whose measured phonon we took from memory), and holes, edges of d or f bands and compounds of Pb, Bi or Po weren't tested."}, "notes": ["Masses are in electron masses, at the polar phonons' energy from each band edge, and α is the Fröhlich coupling. The model leaves out short-range forces, which can trap a carrier whatever its α.", "Here k is in the reciprocal vectors of the cell that is given.", "The remaining notes are on the crystal's structure and ground state.", "The gap in r²SCAN is typically 20 to 30% too narrow, by our tests."], "values": {"electron_frohlich_coupling": 1.79, "electron_polaron_binding_meV": 82, "electron_polaron_mass_m_e": 1.0, "hole_frohlich_coupling": 3.0, "hole_polaron_binding_meV": 143, "hole_polaron_mass_m_e": 3.9, "mean_longitudinal_polar_phonon_meV": 46}, "structure": {"cell": {"a": 8.048, "b": 7.515, "c": 5.763}, "sites": [["Sr", "4d", 0.1869, 0.0075, 0.25], ["Ge", "4d", 0.4031, 0.6171, 0.25], ["O", "4c", 0.6909, 0.25, 0], ["S", "4d", 0.1776, 0.4137, 0.25]], "relaxed_in": "r²SCAN", "starting_structure": "a calculated one from the Open Quantum Materials Database"}, "ground_state": {"method": "r²SCAN", "program": "dft", "energy_above_hull_meV_per_atom": 105, "magnetic_order": "none"}, "notes_on_the_results": {"notes": ["ε∞ is 4.60 and ε₀ is 9.79, and 1/ε∞ − 1/ε₀, as a mean over directions, is 0.115. The longitudinal polar modes that screen most lie between 25 and 77 meV. One mean stands for them only roughly.", "Electrons, at Γ: the conductivity mass is 0.68, and α uses ⟨√m⟩² = 0.75. Summed over the polar modes, α is 1.79, and with a mean phonon of 45 meV the length √(ħ/2mω) is 10.6 Å. The polaron is bound by 81.7 meV, and its mass is 1.0. With the band's anisotropy, the coupling is taken to add to the polaron's mass as α = 1.97 would in a round band. By direction and band, the masses run from about 0.38 to 1.3 or more, so one mass stands for them only roughly.", "Holes, at the zone-boundary point k = (0.5, 0.5, 0): the conductivity mass is 2.1, and α uses ⟨√m⟩² = 2.2, over 2 bands. Summed over the polar modes, α is 3.00, and with a mean phonon of 46 meV the length √(ħ/2mω) is 6.2 Å. The polaron is bound by 143 meV, and its mass is 3.9. The bands' mixing, which is left out, would make the polaron heavier. By direction and band, the masses run from about 1.3 to 5.1 or more, so one mass stands for them only roughly."]}, "run_times": {"this_property": ["r²SCAN DFPT Γ-point phonons, permittivity and Born charges with their ground state (16 atoms, 48 k-points, further k-points of its own for the field's response): 94 s on 16 vCPUs (Intel Xeon).", "r²SCAN single point with band energies, 2 runs (16 atoms, 24 k-points, bands at 56 k-points): 19 to 20 s each on 16 vCPUs (Intel Xeon).", "Together these used 35 vCPU-minutes."]}}